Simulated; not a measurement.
{"formula": "CsYbCl3", "space_group": "Pm-3m", "property": "dielectric response", "method": {"name": "r²SCAN perturbation theory for the field, and r²SCAN+rVV10 finite displacements for the vibrations, at 0 K", "program": "dft", "known_error": "In our tests against measurements, in r²SCAN, electronic permittivities under 5, in transition metals' compounds, were typically 10% off (4 crystals), and static ones under 20 were 4% off (85, mostly measured at room temperature)."}, "notes": ["In our tests on crystals that have gaps under 1.5 eV and no Pb or Bi, the electronic permittivity was up to 40% off.", "The indices and the reflectance, at normal incidence, hold well below the gap and above the vibrations, and the polarisability is by Clausius and Mossotti's relation.", "Tensors have x along a and y in the plane of a and b, and a Born tensor is that of the atom at its site's listed position, with a row for each direction of the field.", "The listed frequencies are harmonic, at Γ and transverse, with each degenerate set given once. Stability away from Γ wasn't calculated.", "The remaining notes are on the crystal's structure and ground state.", "r²SCAN binds trivalent Yb too weakly, by about 0.6 eV for each Yb atom beyond its usual error, and divalent YbCl₂ by 0.4, in our tests against measurement.", "r²SCAN puts ytterbium's filled 4f states too high, so the real gap may be much wider than r²SCAN's.", "With spin–orbit coupling a gap in r²SCAN+rVV10 is usually too narrow, so it needn't be nearer the real one than the gap without."], "caution": "Some of these results are doubtful; see the notes after them.", "structure": {"cell": {"a": 5.361}, "sites": [["Cs", "1a", 0, 0, 0], ["Yb", "1b", 0.5, 0.5, 0.5], ["Cl", "3c", 0, 0.5, 0.5]], "relaxed_in": "r²SCAN+rVV10", "starting_structure": "a calculated one from the Materials Project"}, "values": {"static_permittivity": 9.17, "electronic_permittivity": 3.21, "ionic_permittivity": 5.96, "refractive_index": 1.79, "principal_refractive_indices": [1.792, 1.792, 1.792], "birefringence": 0.0, "reflectance_below_the_gap": 0.081, "electronic_polarisability_Å3_per_formula_unit": 15.6, "static_permittivity_tensor": [[9.17, 0, 0], [0, 9.17, 0], [0, 0, 9.17]], "electronic_permittivity_tensor": [[3.21, 0, 0], [0, 3.21, 0], [0, 0, 3.21]], "born_charges_e": [{"site": "Cs", "mean": 1.34}, {"site": "Yb", "mean": 2.42}, {"site": "Cl", "mean": -1.25, "tensor": [[-1.9, 0, 0], [0, -0.93, 0], [0, 0, -0.93]]}], "infrared_active_frequencies_cm-1": [48, 82, 251], "permittivity_that_each_adds": [1.57, 3.85, 0.53], "other_optical_frequencies_cm-1": [71], "highest_polar_longitudinal_frequency_cm-1": 274}, "ground_state": {"method": "r²SCAN+rVV10", "program": "dft", "energy_above_hull_meV_per_atom": 0, "magnetic_order": "none"}, "notes_on_the_results": {"notes": ["The least direct gap is only 1.02 eV in r²SCAN+rVV10, whose gaps are usually too narrow, so the electronic permittivity and the figures that grow with it may be too large. In our tests r²SCAN's ε∞ was 7% above measurement in GaAs, but 29% in Cu₂O, whose band edge has d states.", "Of the 5.96 that the ions add to the mean permittivity, 3.85 comes from the vibration at 82 cm⁻¹ (kinetic energy 77% Cl and 22% Yb), 1.57 from that at 48 cm⁻¹ (67% Cs and 26% Yb) and 0.53 from that at 251 cm⁻¹ (90% Cl and 10% Yb). The polar vibrations' mean frequency, weighted by what each adds and taken over inverse squares, is 69 cm⁻¹.", "The lowest optical vibration's kinetic energy is 67% Cs and 26% Yb, and the highest one's 90% Cl and 10% Yb.", "Spin–orbit coupling more than halves the gap in r²SCAN+rVV10, so these values, which leave it out, may be far off.", "The structure's symmetry forbids piezoelectricity."]}, "run_times": {"this_property": ["r²SCAN+rVV10 finite-difference Γ-point phonons with their ground state (5 atoms, 128 k-points): 40 s on 16 vCPUs (AMD EPYC).", "r²SCAN DFPT permittivity and Born charges with their ground state (5 atoms, 128 k-points, 128-point k-mesh for the field's response in a reduced basis, 432-point k-mesh for the sum of the electric susceptibility): 63 s on 4 vCPUs (AMD EPYC).", "Together these used 15 vCPU-minutes."]}}